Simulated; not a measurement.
{"film": "amorphous In–Ga–Zn oxide (In:Ga:Zn = 2:1:3)", "defect": "one added H", "method": "Plane-wave PAW DFT in VASP 6.6.1, with the potentials In_d, Ga_d_GW, Zn, O and H, at 450 eV, in a periodic amorphous cell of about 72 metal atoms, made self-consistent at the one k-point (¼, ¼, ¼). Each run begins with a rough one in PBEsol, which in a charged cell gives a BRMIX warning, as it starts from neutral atoms. Every run is a single point at a structure that r²SCAN relaxed in our DFT code, in a cell that a learned potential had quenched. A defect's structure is a minimum from a search about one site. It needn't be the lowest there, nor its charge the stable one. The cell has one defect for about 100 O, and a uniform background cancels any charge. Its O are matched to the perfect film's by the least movement, which also names any vacant site, and a distance from the defect is from the nearest of that site and its H. The O K edge is the absorption of X-rays by one O's 1s electron, in the dipole approximation, as the mean of three polarisations. The cell is made self-consistent, without spin, with a whole 1s electron or half of one taken from that O and from the cell, in the meta-GGA r²SCAN or LAK. With that density held, the empty levels are found at four special k-points. A line's energy is its level, plus the cost in total energy of the whole hole in the same functional, plus one constant for each method, which puts crystalline ZnO's highest peak at 537.6 eV, the median of seven published spectra, which span 1.1 eV. Lines are Gaussians, 1 eV wide at half height, and there are no vibrations or excitations of a second electron. Everything is for 528 to 548 eV. The edge is where the cross-section first reaches 0.25 Mb, the mean energy is weighted by it, and a peak is a maximum that stands out by 3% of the highest. An initial-state shift is the depth of r²SCAN's 1s level with no hole, less the mean in the perfect cell. For that, the levels of the half of the atoms that lie furthest from the defect are aligned with the perfect cell's. The O is the hydroxyl's, or at a vacancy the one within 4 Å whose level the vacancy changes most, up or down. It's compared with the O at the same site of the perfect film. A film's spectrum would be the mean over all its O. The initial-state shifts aren't corrected for the charged defect's periodic images or background. In, Ga and Zn count as bonded to O within 2.65, 2.35 and 2.5 Å, and to H within 2.45, 2.2 and 2.25, and H to O within 1.3.", "film's_making": "The film is modelled by 7 cubic, periodic and stoichiometric cells of 162 atoms, with no surface and no hydrogen of their own. A learned potential cooled each from a melt, at 10 K/ps from 1,900 to 700 K, at no pressure. 3 more of this film's cells were dropped for beginning to crystallise. r²SCAN relaxed the cells to zero pressure, though a cube keeps a shear stress of about 1 GPa, and aged them: it put a vacancy (neutral, and +2) or a proton at each O, or a hydride beside each metal atom, relaxed, undid that and relaxed again, and kept any form that was over 0.04 eV lower with no O–O or metal–metal bond. A wider search can still find lower ones. A sputtered or ALD film isn't made so, and its structure may differ.", "known_errors": "At three sites in r²SCAN with a whole hole, a 3×3×3 mesh in place of the four k-points changed the cross-section by 1% on average, and moved the edge and peaks by at most 0.1 eV, though a faint peak can come or go. No larger cell was tried, and no second code has repeated a spectrum.", "lab_check": "Six measured peaks of crystalline β-Ga₂O₃, In₂O₃ and Mg(OH)₂ were compared with our nearest ones. On the scale that we had fixed beforehand, from the highest peaks of ZnO and MgO, r²SCAN's with a whole hole were 1.0 eV off on average, or 30% of the peaks' spacing, which misses our bar of 15%. That matched different peaks of MgO, so after seeing the spectra we set the scale here on ZnO alone. On it the miss is 0.5 eV (15%) with a whole hole in either functional, which is no fresh test. Half a hole does as well on the oxides, but gives no separate first peak in the hydroxide. The heights weren't checked, and we found no measured spectrum of a film like these or of a defect.", "series": "O K edges: added H atoms in amorphous In–Ga–Zn oxide (In:Ga:Zn = 2:1:3)", "cell": {"name": "cell 4, site 84", "atoms_with_no_defect": "In24 Ga12 Zn36 O90", "side_Å": 12.63, "film's_density_g/cm³": 6.06}, "charge": "+1", "hydrogen_is": "a hydroxyl", "atoms_within_4_Å_of_the_defect_or_described_below,_by_their_numbers_in_this_cell,_xyz_in_Å": "H 162: 0.00 0.00 0.00; O 120: -0.77 -0.15 0.64; O 85: 1.12 0.35 -0.93; Zn 44: -0.75 1.58 1.59; Zn 57: 0.49 -0.53 2.38; In 10: -2.02 -1.35 -0.66; O 81: 1.26 -1.86 1.27; Ga 32: 1.72 2.05 -0.44; In 14: 2.56 -0.96 -0.15; In 16: 0.10 0.77 -2.68; O 90: -0.86 -1.08 -2.50; O 95: 0.26 2.89 0.47; O 111: -1.58 1.84 -1.71; O 84: 2.96 0.99 0.74; O 104: -0.72 -3.06 -0.71; O 152: 0.84 1.44 2.78; O 149: 0.86 2.68 -2.15; Zn 67: 0.24 -3.45 0.93; O 127: -2.54 1.45 2.17; Ga 34: -0.88 3.43 -1.02; O 87: -3.08 -1.65 1.23; O 115: 2.07 -2.46 -1.85; Ga 25: 0.32 -3.00 -2.30; O 158: -3.61 -0.21 -1.58", "about_this_form": ["The film doesn't go back once this defect is undone, so its changes include a lasting rearrangement."], "O": "atom 120", "is": "a hydroxyl's O", "neighbours_(and_how_many_O_each_metal_has)": "Zn at 1.98 Å (4 O), In at 2.17 Å (6 O), Zn at 2.19 Å (5 O); H at 1.013 Å", "from_the_defect_Å": 1.01, "in_the_perfect_film": "Zn at 2.06 Å (4 O), Zn at 2.13 Å (5 O), In at 2.14 Å (5 O), In at 2.16 Å (6 O)", "moved_from_there_Å": 0.99, "initial-state_shift_in_r²SCAN_eV": 0.14, "of_which_the_change_from_the_perfect_film_eV": 0.36, "absorption_in_the_perfect_film": {"cross-section_in_Mb_at_every_0.5_eV_from_528_eV": {"r²SCAN, whole hole": "0.00 0.00 0.00 0.01 0.03 0.09 0.22 0.43 0.78 0.98 0.95 0.89 0.78 0.62 0.51 0.44 0.44 0.49 0.55 0.59 0.61 0.60 0.59 0.62 0.66 0.65 0.57 0.48 0.45 0.46 0.48 0.47 0.44 0.42 0.39 0.37 0.34 0.32 0.35 0.37 0.36", "r²SCAN, half a hole": "0.00 0.00 0.00 0.02 0.07 0.16 0.26 0.46 0.76 1.00 1.09 1.06 0.91 0.74 0.61 0.56 0.56 0.61 0.66 0.70 0.71 0.68 0.70 0.76 0.80 0.76 0.65 0.56 0.53 0.54 0.57 0.58 0.56 0.51 0.47 0.41 0.37 0.40 0.43 0.42 0.40", "LAK, whole hole": "0.00 0.00 0.00 0.01 0.04 0.11 0.24 0.47 0.82 0.96 0.91 0.84 0.73 0.58 0.48 0.42 0.42 0.46 0.53 0.58 0.60 0.58 0.56 0.58 0.62 0.63 0.56 0.48 0.44 0.46 0.47 0.46 0.43 0.41 0.38 0.36 0.33 0.32 0.35 0.37 0.35"}, "peaks_in_eV_(and_Mb)": {"r²SCAN, whole hole": "532.6 (0.98), 540.2 (0.66), 543.2 (0.48)", "r²SCAN, half a hole": "533.1 (1.09), 537.9 (0.71), 540.0 (0.80), 543.2 (0.58)", "LAK, whole hole": "532.4 (0.96), 538.0 (0.60), 540.3 (0.63)"}, "edge_eV": {"r²SCAN, whole hole": 531.1, "r²SCAN, half a hole": 530.96, "LAK, whole hole": 531.03}, "mean_energy_eV": {"r²SCAN, whole hole": 538.41, "r²SCAN, half a hole": 538.46, "LAK, whole hole": 538.38}}, "absorption_with_the_defect": {"cross-section_in_Mb_at_every_0.5_eV_from_528_eV": {"r²SCAN, whole hole": "0.00 0.00 0.00 0.00 0.00 0.00 0.00 0.02 0.04 0.10 0.19 0.35 0.59 0.77 0.78 0.71 0.62 0.65 0.79 0.92 0.91 0.82 0.77 0.81 1.00 1.18 1.13 0.96 0.82 0.70 0.59 0.54 0.48 0.40 0.35 0.32 0.31 0.33 0.32 0.32 0.32", "r²SCAN, half a hole": "0.00 0.00 0.00 0.00 0.00 0.01 0.02 0.04 0.07 0.12 0.19 0.30 0.48 0.71 0.84 0.75 0.64 0.63 0.73 0.86 0.83 0.73 0.68 0.72 0.81 0.88 1.01 1.20 1.33 1.27 1.04 0.88 0.75 0.61 0.49 0.44 0.45 0.44 0.42 0.41 0.37", "LAK, whole hole": "0.00 0.00 0.00 0.00 0.00 0.00 0.00 0.01 0.04 0.09 0.17 0.32 0.57 0.76 0.76 0.71 0.63 0.64 0.77 0.90 0.92 0.83 0.78 0.80 0.95 1.12 1.07 0.91 0.80 0.71 0.61 0.54 0.50 0.42 0.35 0.32 0.31 0.33 0.32 0.31 0.31"}, "peaks_in_eV_(and_Mb)": {"r²SCAN, whole hole": "534.7 (0.79), 537.7 (0.94), 540.6 (1.19)", "r²SCAN, half a hole": "535.0 (0.84), 537.6 (0.87), 542.1 (1.34)", "LAK, whole hole": "534.7 (0.78), 537.8 (0.93), 540.6 (1.13)"}, "edge_eV": {"r²SCAN, whole hole": 533.21, "r²SCAN, half a hole": 533.31, "LAK, whole hole": 533.29}, "mean_energy_eV": {"r²SCAN, whole hole": 539.7, "r²SCAN, half a hole": 540.3, "LAK, whole hole": 539.73}}, "change_from_the_perfect_film_eV": {"edge": {"r²SCAN, whole hole": 2.11, "r²SCAN, half a hole": 2.35, "LAK, whole hole": 2.26}, "mean energy": {"r²SCAN, whole hole": 1.29, "r²SCAN, half a hole": 1.84, "LAK, whole hole": 1.35}}, "run_times": ["r²SCAN ground state, with core levels and field gradients, in VASP, 2 runs (162 to 163 atoms): 362 to 672 s each on 16 vCPUs (AMD EPYC, Intel Xeon).", "r²SCAN single point with a core hole, and its absorption at that density, in VASP, 2 runs (162 to 163 atoms): 2,375 to 2,533 s each on 16 vCPUs (AMD EPYC).", "r²SCAN single point with half a core hole, and its absorption at that density, in VASP, 2 runs (162 to 163 atoms): 1,506 to 2,688 s each on 16 vCPUs (AMD EPYC, Intel Xeon).", "LAK single point with a core hole, and its absorption at that density, in VASP, 2 runs (162 to 163 atoms): 1,787 to 2,088 s each on 16 vCPUs (AMD EPYC).", "LAK ground state, with core levels and field gradients, in VASP, 2 runs (162 to 163 atoms): 457 to 1,107 s each on 16 vCPUs (AMD EPYC)."]}